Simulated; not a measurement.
{"formula": "SrBi2Ta2O9", "space_group": "Cmc2_1", "property": "quasiparticle band gap", "method": {"name": "G₀W₀ from r²SCAN, without phonons or spin–orbit coupling, but for the values that name the coupling", "program": "dft", "known_error": "In our tests on 47 oxides of early transition metals, G₀W₀ from r²SCAN was nearly always too wide: by 0.3 eV on average against ten band gaps, and by 1.2 against 37 edges of absorption. With Ti, V or Cr that is probably partly because our basis is incomplete."}, "notes": ["For the gap with spin–orbit coupling, each band edge is moved as the coupling moves it in r²SCAN.", "Excitons absorb light below this gap: by some tens of meV in a covalent semiconductor, by up to several tenths of an eV in an oxide, and by 1 to 4 eV where molecular ions or separate groups, such as NO₂⁻ or VO₄³⁻, hold them.", "The DFT code gives the quasiparticle levels, and our own scripts extrapolate them in plane waves and k-points and interpolate them onto a denser mesh of k-points.", "Coordinates of k are in the reciprocal axes of the conventional cell."], "caution": "Some of these results are doubtful; see the notes after them.", "structure": {"cell": {"a": 25.135, "b": 5.552, "c": 5.558}, "sites": [["Sr", "4a", 0, 0.2479, 0], ["Bi", "8b", 0.1999, 0.2819, 0.0868], ["Ta", "8b", 0.0833, 0.2521, 0.497], ["O", "4a", 0, 0.2068, 0.4828], ["O", "8b", 0.0675, 0.491, 0.7453], ["O", "8b", 0.0836, 0.0133, 0.2252], ["O", "8b", 0.1567, 0.3169, 0.4772], ["O", "8b", 0.2502, 0.0203, 0.2955]], "relaxed_in": "r²SCAN", "starting_structure": "a measured one from the Crystallography Open Database"}, "values": {"band_gap_eV": 4.18, "gap_type": "indirect, but nearly direct", "valence_top_at": "zone-boundary point k = (1, 0, 0)", "conduction_bottom_at": "Γ", "least_direct_gap_eV": 4.21, "least_direct_gap_at": "zone-boundary point k = (1, 0, 0)", "numerical_error_eV": 0.08, "quasiparticle_weight_at_valence_top": 0.77, "quasiparticle_weight_at_conduction_bottom": 0.81, "gap_between_the_same_states_in_r²SCAN_eV": 2.95, "gap_between_the_same_states_with_bare_exchange_eV": 12.0, "band_gap_with_spin_orbit_eV": 4.17, "valence_top_with_spin_orbit_at": "zone-boundary point k = (0.5, 0.5, 0.5)", "least_direct_gap_with_spin_orbit_eV": 4.22}, "measured": ["The measured band gap is 4.1 eV, at room temperature, by spectroscopic ellipsometry, on a film, taken here to be of the form with space group Cmc2_1 (Bahng et al., Applied Physics Letters, 2001).", "A measured gap includes the effects of vibrations and of spin–orbit coupling, which usually narrow it, and an optical one is lower again by the exciton's binding. Where the gap is indirect, a value that isn't said to be direct or indirect may be the lowest direct gap.", "Measured: band gap 3.94 eV (photoconductivity)."], "ground_state": {"method": "r²SCAN", "program": "dft", "energy_above_hull_meV_per_atom": 0, "band_gap_eV": 2.95, "band_gap_with_spin_orbit_eV": 2.93, "magnetic_order": "none"}, "notes_on_the_results": {"notes": ["At their nearest, the two edges' k-points lie 0.25 Å⁻¹ apart.", "Other k-points, in another valley or along a flat band, lie so near an edge in energy that whether the gap is direct is too close to tell.", "On 20 k-points, with the screening and the empty bands cut off at 100 eV, G₀W₀'s gap is an unconverged 3.84 eV. Extrapolating the mesh, from 9 and 20 points, changes that by 0.00 eV. Extrapolating the basis, by runs with harder PAW files and cutoffs of up to 260 eV on a coarser mesh, and by a remainder that is fitted to higher cutoffs in small cells, changes it by +0.34 eV. An edge lies between the mesh's points, where the correction is interpolated. The numerical error is about ±0.08 eV, mostly from the basis.", "Spin–orbit coupling changes r²SCAN's gap by under 0.02 eV."]}, "run_times": {"this_property": ["G₀W₀@r²SCAN quasiparticle energies with their ground state, 4 runs (28 atoms): from 3.6 min (9 k-points, 1,001 bands, 100 eV screening cutoff) to 33 min (20 k-points, 1,001 bands, 100 eV screening cutoff) on 16 vCPUs, summing to 54 min.", "G₀W₀@r²SCAN quasiparticle energies with their ground state (28 atoms, 4 k-points, 1,001 bands, 100 eV screening cutoff): 3.7 min on 4 vCPUs (AMD EPYC).", "G₀W₀@r²SCAN quasiparticle energies with their ground state (28 atoms, 4 k-points, 3,856 bands, 260 eV screening cutoff): 22 min on 60 vCPUs (AMD EPYC).", "r²SCAN single point with band energies, 2 runs (28 atoms, 36 k-points): 18 s (bands at 2 k-points) and 41 s (bands at 3 k-points) on 4 vCPUs.", "r²SCAN+SOC single point with band energies (28 atoms, 36 k-points, with a search for the band edges): 8.5 min on 16 vCPUs (AMD EPYC).", "Together these used 39 vCPU-hours."]}}